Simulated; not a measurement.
{"formula": "Rb2NpI2Cl4", "space_group": "I4/mmm", "property": "Mössbauer parameters", "of": {"nucleus": "237Np"}, "method": {"name": "r²SCAN", "program": "dft", "known_error": "In our tests its isomer shifts missed 6 measured ones by 6 mm/s on average, of a range of 92."}, "notes": ["The parameters are for atoms at rest. They are calculated with harder PAW data than usual. Velocities are for the γ ray of 59.54 keV. They are calculated without the U, on the structure and in the magnetic order that r²SCAN+U gave. The coupling is eQVzz, for the ground level's tabulated quadrupole moment Q of +3886 mb (Stone, IAEA, INDC(NDS)-0833, 2021).", "The isomer shift is against NpAl₂, from the density at the nucleus by a straight line that is fitted to the measured shifts of 6 sites. So few sites, of which only one is in a metal, make the known error itself unsure. The one of Np(VI) was missed by 16 mm/s when it was left out of the fit. We haven't compared this nucleus's calculated couplings with measured ones.", "Spin–orbit coupling is left out, which can move the gradients at and beside Np and I. In our tests it moved some heavy elements' by next to nothing, and Bi's in Bi₂Se₃ by over half.", "The gradients are those of the magnetic state, whose order, uneven filling of the orbitals or slight distortion can give a site a gradient or an asymmetry that the structure's symmetry forbids.", "The remaining notes are on the crystal's structure and ground state.", "The ground state's moments on neptunium are the spins alone, without the orbital moments that spin–orbit coupling brings. The real moments on neptunium, and their order, may be quite different, or they may vanish.", "With spin–orbit coupling a gap in r²SCAN+U is usually too narrow, so it needn't be nearer the real one than the gap without.", "r²SCAN+U can choose the wrong magnetic order, or give one to a crystal that really has none."], "caution": "The crystal's structure or ground state is in some doubt; see the notes after the results.", "values": {"sites": {"Np": {"isomer_shift_mm_per_s": -4, "quadrupole_coupling_mm_per_s": null}}}, "structure": {"cell": {"a": 7.704, "c": 11.359}, "sites": [["Rb", "4d", 0, 0.5, 0.25], ["Np", "2a", 0, 0, 0], ["I", "4e", 0, 0, 0.2662], ["Cl", "8h", 0.238, 0.238, 0]], "relaxed_in": "r²SCAN+U (U = 1 eV on Np)", "starting_structure": "a calculated one from the Alexandria database"}, "ground_state": {"method": "r²SCAN+U", "program": "dft", "energy_above_hull_meV_per_atom": 51, "magnetic_order": "antiferromagnetic"}, "notes_on_the_results": {"notes": ["At Np the calculation gives a quadrupole coupling eQVzz of +54.47 mm/s, from Vzz = +27.8 along c and η = 0, with Vzz in 10²¹ V/m².", "No quadrupole coupling is given as a value, since the f shell may be partly filled, and this calculation can't be relied on for which of its orbitals are filled.", "No hyperfine field is given, since at Np it usually comes mostly from the 5f electrons' orbital moment, which needs spin–orbit coupling.", "The remaining notes are on the crystal's structure and ground state.", "The spins lie 7.7 Å or more apart and hardly couple, so they would be paramagnetic at all but the lowest temperatures.", "The electrons with a U may settle in several states, and this is the lowest that a search found in this cell."]}, "run_times": {"this_property": ["r²SCAN single point (18 atoms, 18 k-points, spin-polarised): 2.0 min on 4 vCPUs (Intel Xeon).", "r²SCAN single point (18 atoms, 64 k-points, spin-polarised): 58 s on 16 vCPUs (Intel Xeon).", "r²SCAN single point with electric field gradients (18 atoms, 64 k-points, spin-polarised, 800 eV cutoff): 92 s on 16 vCPUs (Intel Xeon).", "Together these used 48 vCPU-minutes."]}}